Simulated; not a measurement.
{"what": "One Xe atom of 14.3 eV hits bare Pt(111), at 45° from the normal, as an ion from a plasma would", "aimed_at": "point 9 of an evenly scattered sequence, travelling at 341° from the x axis", "series": "Other records change one of the energy, the projectile, the angle, the aim and the surface.", "method": "Born–Oppenheimer dynamics on r²SCAN forces from plane-wave PAW DFT in VASP, at a cutoff of 400 eV, with the PAW files Pt and Xe_GW, the Γ point, Gaussian smearing of 0.2 eV and no dipole correction. Our script moved the atoms by velocity Verlet, with a varying time step. The slab was relaxed in r²SCAN, to forces of 0.02 eV/Å, and starts at rest, with no thermal or zero-point motion. The Xe arrives as a neutral atom with 14.3 eV far from the surface, and stands for an ion that has been neutralised on its way in. The atoms at the slab's back are on weak springs, with friction and a mass of at least 16 daltons, so that they take up the shock as a deep solid would. Atoms over 5.5 Å to the side of the first contact have a weaker friction, which takes up what would have spread sideways, unless the projectile has touched them or they're off their sites. Spin-polarised states are tried as atoms come loose, but only for H and for those with two or more unpaired electrons when free, and not always for fast ones, which can be taken out from 1 Å beyond a bond's length. If a trial's state is lower, and the atom or group that gains the moment is loose, that gets the difference back as motion, having been pulled back by too high a state. Otherwise the difference is lost. Whatever comes clear of the slab is taken out of the cell, and its energy is corrected for the rest of its way by calculating it and the slab apart. The run ends 60 fs after the last atom had 1 eV or was on its way out, or at a limit of time or steps. It goes on for up to 510 fs after the hardest collision while a halogen, or a projectile heavier than He, is driven in and most of the energy is potential, since it may then rebound. If a bond has changed, an atom other than H is over 2 Å from its place, or the slab has gained or lost an atom, it's then relaxed with its back held, which is a sudden quench.", "surface": "The slab was cut from the bulk crystal, with 5 atomic layers. The lowest 2 are held at the bulk's places. For this impact it was repeated sideways, to 2.33 times the area. The cell is Pt₁₄₀, over 187 Å², and 9.0 Å thick. Here only 28 atoms count as its back, and the rest are free.", "known_errors": "This is one trajectory, and no yield or mean. The first collision changes smoothly with the aim and the energy, but what leaves and what damage stays can change wholly with a shift of a few tenths of an Å, as a real surface's vibrations would bring. The surface is undamaged, where one under a plasma is soon disordered. The electrons stay in their ground state, so an ion's neutralisation energy and any heating of the electrons are left out. The usual cells' sizes and frictions were tested with the learned potential NEP89 and a ZBL repulsion, on 780 impacts of Ar at 25 to 75 eV on 13 surfaces, against cells of about 800 to 1,500 atoms, which for the amorphous ones were wider but no deeper. The projectile's fate was the same in 97%, and the energy that it kept differed by a mean 0.4% of the impact's. Where either cell lost an atom off its top, both lost as many in about 70%. The counts of broken bonds differed by 28% of their mean. In r²SCAN this method passed our check against measured scattering and trapping of noble gases on Pt and W, which doesn't test damage or sputtering. For Xe of 4 to 14 eV on Pt(111), the 89 of 96 trajectories that left at the measured angles lost a mean 47% of their energy, against 53% measured at 800 K (Rettner, Barker and Bethune, Phys. Rev. Lett. 67, 2183 (1991), read off a later replot). Their mean error was 11% of the loss, and 34% of its larger changes, of which 94% had the right sign. That met the mark that we had set beforehand. Of He atoms of 8, 15 and 25 eV on W(100), in a narrower cell of 64 atoms with the c(2×2) reconstruction, 0 of 32, 4 of 32, 9 of 32 weren't reflected, which a thin slab and a short run overstate, against 1%, 6%, 20% measured (van Gorkum and Kornelsen, Radiat. Eff. 52, 25 (1980)). That met the mark that we had set beforehand.", "depths": "Depths count down from the host's top, which is the highest atom of its own elements in the slab at rest, outside any loose molecule, and are negative above that. Bonds are judged by distance.", "first_atoms_near_the_line_of_flight_in_r²SCAN": [{"atom": "Pt", "depth_Å": 0.0, "off_the_line_by_Å": 1.84, "bonded_to": "9 Pt", "its_shortest_bond_Å": 2.77, "Bader_charge_e": -0.05}, {"atom": "Pt", "depth_Å": 0.0, "off_the_line_by_Å": 1.91, "bonded_to": "9 Pt", "its_shortest_bond_Å": 2.77, "Bader_charge_e": -0.05}, {"atom": "Pt", "depth_Å": 0.0, "off_the_line_by_Å": 0.55, "bonded_to": "9 Pt", "its_shortest_bond_Å": 2.77, "Bader_charge_e": -0.05}, {"atom": "Pt", "depth_Å": 2.33, "off_the_line_by_Å": 1.9, "bonded_to": "12 Pt", "its_shortest_bond_Å": 2.77, "Bader_charge_e": 0.04}], "outcome_in_r²SCAN": "The Xe is reflected, and keeps 6.97 eV (48.7% of its energy). Nothing else leaves within 323 fs. No bond is left broken or new.", "the_trajectory_in_r²SCAN": {"fs": 323, "steps": 85, "the_projectile's_greatest_depth_Å": -1.54, "its_closest_approaches_Å": {"Pt": 2.1}, "what_came_clear": [{"what": "Xe", "through": "the top", "clear_after_fs": 263, "kinetic_energy_far_away_eV": 6.97, "degrees_from_the_normal": 46, "turned_by_degrees": 90, "cost_of_the_rest_of_its_way_when_taken_out_eV": 0.04}], "greatest_kinetic_energy_of_one_of_the_slab's_atoms_eV": {"Pt": {"in_the_trajectory": 2.81, "from_a_head-on_collision_of_two_free_atoms": 13.75}}, "where_the_energy_is_at_the_end_eV": {"the_motion_of_all_that_left": 6.97, "the_motion_of_all_that_stayed": 2.74, "potential_energy": 2.34, "taken_up_by_friction": 2.23, "lost_by_the_total's_error": 0.02}, "some_steps": {"columns": ["fs", "the projectile's depth, Å", "its kinetic energy, eV", "its nearest atom, Å", "the slab's kinetic energy, eV", "the potential energy, eV"], "rows": [[1.3, -4.3, 14.36, "Pt 4.45", 0.0, -0.06], [16.5, -3.8, 14.4, "Pt 3.98", 0.0, -0.1], [30.6, -3.34, 14.41, "Pt 3.60", 0.0, -0.11], [44.8, -2.88, 14.28, "Pt 3.11", 0.0, 0.01], [59.0, -2.42, 13.78, "Pt 2.62", 0.01, 0.5], [73.8, -1.99, 11.88, "Pt 2.25", 0.11, 2.3], [90.2, -1.66, 9.48, "Pt 2.22", 1.09, 3.72], [108.2, -1.54, 7.4, "Pt 2.15", 2.47, 4.43], [116.3, -1.56, 6.22, "Pt 2.10", 3.29, 4.8], [129.3, -1.73, 6.25, "Pt 2.28", 4.41, 3.6], [170.5, -2.58, 7.04, "Pt 3.24", 3.32, 3.76], [210.8, -3.48, 7.09, "Pt 3.87", 2.18, 4.47], [251.2, -4.39, 7.02, "Pt 4.56", 1.93, 3.99], [292.6, null, null, null, 2.44, 3.07]]}}, "the_hardest_collision": {"about": "The step with the greatest force on the projectile, before anything had left. Its potential energy counts from the slab at rest and the projectile far away, and is a single point in each method on r²SCAN's structures. ", "fs": 116.3, "depth_Å": -1.56, "nearest_atom": "Pt", "distance_Å": 2.1, "r²SCAN_force_eV_per_Å": 14.7, "the_projectile's_kinetic_energy_eV": 6.22, "potential_energy_eV": {"r²SCAN": 4.85, "r²SCAN+rVV10": 4.44, "PBEsol": 4.04, "RPBE": 5.98}, "the_methods'_spread": "1.94 eV, which is 14% of the impact's energy"}, "starting_structure": {"about": "36 atoms at and beneath the first contact, relaxed in r²SCAN. All places are in Cartesian Å, with x and y from the aim, and z from the host's top. The line of flight crosses x = y = 0 at z = 2.00.", "cell": [[14.422, 2.776, 0.0], [-9.615, 11.102, 0.0], [0.0, 0.0, 23.0]], "atoms": ["Pt -2.31 -0.41 0.00", "Pt 0.09 -1.80 0.00", "Pt -2.31 2.37 0.00", "Pt -4.71 0.98 0.00", "Pt 2.50 2.37 0.00", "Pt 2.50 -3.19 0.00", "Pt 0.09 -4.57 0.00", "Pt -4.71 3.75 0.00", "Pt 4.90 0.98 0.00", "Pt 0.09 0.98 0.00", "Pt 2.50 -0.41 0.00", "Pt 0.10 3.75 0.00", "Pt -2.31 -3.19 0.00", "Pt -4.71 -1.80 0.00", "Pt -2.31 5.14 0.00", "Pt -0.70 -0.41 -2.33", "Pt -0.71 2.37 -2.33", "Pt -3.11 0.98 -2.33", "Pt 1.70 0.98 -2.33", "Pt -3.11 -1.79 -2.33", "Pt 1.70 -1.80 -2.33", "Pt -0.71 -3.18 -2.33", "Pt -3.11 3.76 -2.33", "Pt 1.70 3.76 -2.33", "Pt -5.51 -0.41 -2.33", "Pt -0.70 5.14 -2.33", "Pt -5.51 2.37 -2.33", "Pt 4.10 -0.41 -2.33", "Pt -3.11 -4.57 -2.33", "Pt -1.51 0.98 -4.62", "Pt 0.90 -0.41 -4.62", "Pt -1.51 -1.79 -4.62", "Pt 0.90 2.37 -4.62", "Pt -3.91 -0.40 -4.62", "Pt -1.51 3.76 -4.62", "Pt -3.91 2.37 -4.62"]}, "run_times": ["r²SCAN relaxation in VASP (140 atoms): 4,048 s on 32 vCPUs (AMD EPYC).", "single points of a free atom or molecule in VASP, in several spin states (r²SCAN) (1 atoms): 139 s on 16 vCPUs (AMD EPYC).", "a leg of a r²SCAN trajectory in VASP, 2 runs (141 atoms): 1,615 to 12,452 s each on 32 vCPUs (AMD EPYC, Intel Xeon).", "single points in VASP (r²SCAN, r²SCAN+rVV10, PBEsol, RPBE), 2 runs (140 to 141 atoms): 1,139 to 1,746 s each on 32 vCPUs (Intel Xeon).", "single points of a free atom or molecule in VASP, in several spin states (r²SCAN, r²SCAN+rVV10, PBEsol, RPBE) (1 atoms): 111 s on 16 vCPUs (AMD EPYC).", "r²SCAN single point in VASP, with Bader's charges by critic2 (140 atoms): 1,088 s on 32 vCPUs (Intel Xeon)."]}